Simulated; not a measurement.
{"formula": "HoN", "space_group": "Fm-3m", "property": "the gap in a hybrid made for molecules, with unscreened exchange at long range", "method": {"name": "a long-range corrected hybrid, starting from the crystal as relaxed in r²SCAN", "program": "dft", "settings": {"hybrid": "LC-wPBE"}, "run_in": "LC-ωPBE", "as_run": ["The DFT code calculated the crystal as relaxed in r²SCAN, with no atom moved, in LC-ωPBE, which has no exact exchange at short range and 100% at long range, on PBE."], "in_general": "CAM-B3LYP (Yanai et al., 2004) and LC-ωPBE (Vydrov and Scuseria, 2006) lack a crystal's screening. Spin–orbit coupling and zero-point motion are left out. Allowing for those, in our tests CAM-B3LYP's gaps were 1 to 3 eV too wide in semiconductors and main-group oxides, and LC-ωPBE's 4 to 5, reaching 5 and 7 with partly filled d shells. CAM-B3LYP was within about 1 eV in alkali halides and alkaline-earth fluorides. The DFT code gives the levels and the moments. Our own scripts find the band edges, taking levels between the k-mesh's points from a like hybrid of shorter range.", "caveats": ["The 4f electrons of Ho are held in the core, so these bands lack their levels, some of which may really lie inside a gap.", "Our PAW files hold the 4f electrons of Ho in the core, as those of a trivalent ion, so its 4f moments and levels are left out unless a method treats that shell by name."]}, "notes": ["The DFT code calculated the crystal as relaxed in r²SCAN, with no atom moved, in LC-ωPBE, which has no exact exchange at short range and 100% at long range, on PBE.", "The 4f electrons of Ho are held in the core, so these bands lack their levels, some of which may really lie inside a gap."], "structure": {"cell": {"a": 4.85}, "sites": [["Ho", "4a", 0, 0, 0], ["N", "4b", 0.5, 0.5, 0.5]], "relaxed_in": "r²SCAN", "starting_structure": "a measured one from the Crystallography Open Database"}, "values": {"band_gap_by_LC-ωPBE_in_eV": 5.49}, "notes_on_the_results": {"notes": ["Band gap (LC-ωPBE): 5.49 eV, indirect, from Γ to X. The least direct gap is 6.11 eV, at X. r²SCAN's own gap is 0.41 eV, and its least direct gap is 0.81 eV."]}, "run_times": {"this_calculation": ["LC-ωPBE single point (2 atoms, 8×8×8 k-mesh): 14 s on 16 vCPUs (AMD EPYC)."]}}